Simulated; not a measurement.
{"formula": "YZrFe2Ge2C", "space_group": "Cm", "property": "relaxed structure and formation energy", "method": {"name": "r²SCAN", "program": "dft", "known_error": "On magnetic metals in our tests, it missed measured formation enthalpies by 0.08 eV per atom and volumes by 2% on average. Its competing phases and elements may have used any of our builds. Put on one zero, their energies agreed within 0.13 meV per atom in nine of ten, but about one magnetic run in fifty ended in another state."}, "notes": ["A learned potential took the relaxation's first steps, and DFT finished it. No distortion of lower symmetry was looked for, except any that an order of spins or orbitals brings, so the crystal may be unstable against one.", "The hull is built from a list of measured and predicted phases of these elements, in the same method. Most of those were relaxed by a learned potential and then loosely by DFT, which in a few left the potential's cell as it was.", "In our tests the cohesive energies of 22 transition metals missed by 0.4 eV per atom on average, and a compound carries its elements' errors in proportion.", "The states at the Fermi level are averaged over about 0.1 eV.", "A label such as Fe1 counts that element's sites, in the structure's order.", "Our list of phases has no other structure of this formula, so none was compared.", "r²SCAN puts the magnetic metals Cr, Fe and Co too low in energy beside many of their compounds, so one that has been made can seem unstable, most of all where that element is among its competing phases. In our tests, the formation energies of CoSb, Co₂P, Zr₂Co, HfCo₂, FeGe, FeSi and Cr₃Si lay about 0.1 to 0.2 eV per atom above measured ones, but those of Pt's alloys with Cr or Fe (CrPt₃, FePt, FePt₃ and Fe₃Pt) lay about as far below.", "A non-collinear magnetic order, of which none was calculated, may be lower.", "r²SCAN can give a metal moments that are too large, or that the real one lacks, and can choose the wrong order."], "caution": "Some of these results are doubtful; see the notes after them.", "structure": {"cell": {"a": 10.491, "b": 3.712, "c": 6.834, "beta": 124.75}, "sites": [["Y", "2a", 0, 0, 0], ["Zr", "2a", 0.1247, 0, 0.5672], ["Fe", "2a", 0.3623, 0, 0.2076], ["Fe", "2a", 0.766, 0, 0.3656], ["Ge", "2a", 0.4155, 0, 0.6139], ["Ge", "2a", 0.7063, 0, 0.9483], ["C", "2a", 0.5691, 0, 0.3075]], "relaxed_in": "r²SCAN", "before_relaxation": {"source": "a calculated one from the Open Quantum Materials Database", "space_group": "Cm", "cell": {"a": 10.473, "b": 3.852, "c": 6.676, "beta": 127.51}, "sites": [["Y", "2a", 0, 0, 0], ["Zr", "2a", 0.1164, 0, 0.5747], ["Fe", "2a", 0.3627, 0, 0.2043], ["Fe", "2a", 0.7572, 0, 0.3781], ["Ge", "2a", 0.3994, 0, 0.5899], ["Ge", "2a", 0.7176, 0, 0.9835], ["C", "2a", 0.5634, 0, 0.3052]]}}, "values": {"formation_energy_eV_per_atom": -0.541, "energy_above_hull_meV_per_atom": 84, "cohesive_energy_eV_per_atom": 5.47, "band_gap_eV": 0.0, "states_at_fermi_level_per_eV_per_atom": 0.33, "unenhanced_sommerfeld_coefficient_mJ_per_K2_per_mol_of_atoms": 0.79, "density_g_per_cm3": 6.82, "volume_Å3_per_atom": 15.62, "magnetic_order": "antiferromagnetic", "kind_of_order_is_decided_in_this_method": true, "net_moment_μB_per_formula_unit": 0.0, "dimensions_of_bonding": 3, "is_polar": true, "nearest_neighbours_Å": {"Fe–C": 1.87, "Fe–Ge": 2.4, "Zr–C": 2.4, "Y–C": 2.58}, "neighbours": {"Y": "2 C at 2.58 Å (92° apart), 5 Ge (1 at 2.89, 2 at 2.92 and 2 at 3.02 Å), 5 Fe (2 at 3.09, 2 at 3.14 and 1 at 3.21 Å) and 1 Zr at 3.31 Å", "Zr": "2 C at 2.40 Å (101° apart), 5 Ge (1 at 2.88, 2 at 2.90 and 2 at 3.03 Å), 5 Fe (2 at 3.06, 2 at 3.14 and 1 at 3.19 Å) and 1 Y at 3.31 Å", "Fe1": "1 C at 1.87 Å, 3 Ge (2 at 2.44 and 1 at 2.50 Å), 2 Fe at 2.62 Å, 2 Zr at 3.06 Å and 3 Y (2 at 3.14 and 1 at 3.21 Å)", "Fe2": "1 C at 1.87 Å, 3 Ge (2 at 2.40 and 1 at 2.55 Å), 2 Fe at 2.62 Å, 2 Y at 3.09 Å and 3 Zr (2 at 3.14 and 1 at 3.19 Å)", "Ge1": "3 Fe (2 at 2.40 and 1 at 2.50 Å), 1 Ge at 2.57 Å, 3 Zr (1 at 2.88 and 2 at 3.03 Å) and 2 Y at 2.92 Å", "Ge2": "3 Fe (2 at 2.44 and 1 at 2.55 Å), 1 Ge at 2.57 Å, 3 Y (1 at 2.89 and 2 at 3.02 Å) and 2 Zr at 2.90 Å", "C": "2 Fe at 1.87 Å (173° apart), 2 Zr at 2.40 Å and 2 Y at 2.58 Å [CFe₂Zr₂Y₂ octahedron, angles 83 to 101°]"}, "shortest_distances_of_other_pairs_Å": {"Y–Y": 3.71, "Zr–Zr": 3.71}, "lowest_mixture_of_other_formulas": [{"formula": "YFe2Ge2", "space_group": "I4/mmm", "share_of_atoms": 0.714, "formation_energy_eV_per_atom": -0.473, "structure_is_from": "the Materials Project"}, {"formula": "ZrC", "space_group": "Fm-3m", "share_of_atoms": 0.286, "formation_energy_eV_per_atom": -1.003, "structure_is_from": "the Materials Project"}], "energy_above_that_mixture_meV_per_atom": 84}, "notes_on_the_results": {"notes": ["The formation energy is relative to hcp Y (ferromagnetic in r²SCAN, unlike the real metal; the moments lower that metal by about 40 meV per Y atom), ω-Zr (lower in r²SCAN than its usual form), ferromagnetic bcc Fe, diamond Ge and graphite.", "Against the structure on which the magnetic orders were first compared, the lowest one's relaxation strains the crystal by up to 3.0% and shifts atoms by up to 0.09 Å."]}, "run_times": {"relaxation_and_ground_state": ["The learned potential PET-OMat, first guess at the structure, which DFT may not use (7 atoms): 11 s on 4 vCPUs (AMD EPYC).", "r²SCAN single point (7 atoms, 96 k-points, spin-polarised): 2.9 min on 4 vCPUs (AMD EPYC).", "r²SCAN relaxation, 5 runs: from 18 s (7 atoms, 360 k-points, 7 steps) to 1.7 min (28 atoms, 96 k-points, spin-polarised, 8 steps) on 16 vCPUs (AMD EPYC), summing to 4.0 min.", "r²SCAN single point, 12 runs (7 atoms, light settings): from 15 s (288 k-points) to 30 s (300 k-points, spin-polarised) on 4 vCPUs (AMD EPYC), summing to 5.2 min.", "r²SCAN single point, 19 runs (spin-polarised): from 16 s (14 atoms, 150 k-points, light settings) to 91 s (28 atoms, 224 k-points) on 16 vCPUs, summing to 10 min.", "r²SCAN single point with band energies (14 atoms, 480 k-points, bands at 264 k-points, spin-polarised): 2.0 min on 16 vCPUs (AMD EPYC).", "Together these used 4.9 vCPU-hours."]}}